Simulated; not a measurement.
{"formula": "KNaNpBr6", "space_group": "P-31c", "property": "electric field gradients and quadrupole couplings", "method": {"name": "r²SCAN+U (U = 1 eV on Np)", "program": "dft", "known_error": "In our tests on 74 crystals, none a known magnet or with a U, 83 quadrupole couplings lay typically 10% from the measured ones, but small ones can be far off, and in four salts with nearly degenerate d orbitals Fe's Mössbauer splittings were mostly 1.6 to 3 times too large."}, "notes": ["The gradients are for atoms at rest. Vzz is the tensor's principal value of largest size. A coupling is the size of eQVzz/h, for the isotope's tabulated quadrupole moment Q (Stone, IAEA, INDC(NDS)-0833, 2021).", "Spin–orbit coupling is left out, which can move the gradients at and beside Np. In our tests it moved some heavy elements' by next to nothing, and Bi's in Bi₂Se₃ by over half.", "The gradients are those of the magnetic state, whose order, uneven filling of the orbitals or slight distortion can give a site a gradient or an asymmetry that the structure's symmetry forbids. Where it makes a site's atoms differ, the largest is given. An NQR line leaves out the hyperfine field of that order, which would split it.", "The remaining notes are on the crystal's structure and ground state.", "The ground state's moments on neptunium are the spins alone, without the orbital moments that spin–orbit coupling brings. The real moments on neptunium, and their order, may be quite different, or they may vanish.", "With spin–orbit coupling a gap in r²SCAN+U is usually too narrow, so it needn't be nearer the real one than the gap without.", "r²SCAN+U can choose the wrong magnetic order, or give one to a crystal that really has none."], "caution": "The crystal's structure or ground state is in some doubt; see the notes after the results.", "structure": {"cell": {"a": 7.443, "c": 13.965}, "sites": [["K", "2b", 0, 0, 0], ["Na", "2c", "1/3", "2/3", 0.25], ["Np", "2d", "2/3", "1/3", 0.25], ["Br", "12i", 0.0192, 0.3723, 0.6351]], "relaxed_in": "r²SCAN+U (U = 1 eV on Np)", "starting_structure": "a calculated one from the Alexandria database"}, "values": {"sites": {"K": {"Vzz_1e21_V_per_m2": -0.115, "asymmetry": 0.0, "isotope": "39K", "quadrupole_coupling_size_MHz": 0.167, "highest_NQR_line_MHz": 0.084}, "Na": {"Vzz_1e21_V_per_m2": 0.104, "asymmetry": 0.0, "isotope": "23Na", "quadrupole_coupling_size_MHz": 0.261, "highest_NQR_line_MHz": 0.13}, "Np": {"Vzz_1e21_V_per_m2": null}, "Br": {"Vzz_1e21_V_per_m2": 11.6, "asymmetry": 0.45, "Vzz_axis": "towards a neighbouring Np", "isotope": "79Br", "quadrupole_coupling_size_MHz": 86.9, "highest_NQR_line_MHz": 44.9}}}, "ground_state": {"method": "r²SCAN+U", "program": "dft", "energy_above_hull_meV_per_atom": 2, "magnetic_order": "ferromagnetic", "kind_of_order_is_decided_in_this_method": false}, "notes_on_the_results": {"notes": ["In 10²¹ V/m², Vzz comes out as −0.5 (asymmetry 0.00) at Np. That isn't given as a value, since the f shell may be partly filled, and this calculation can't be relied on for which of its orbitals are filled.", "By Löwdin's projections, Br's p orbital along the axis of Vzz holds 1.71 electrons, and the two across it 1.86 each on average. These counts move charge from anions to cations, so they compare only between sites with like neighbours, and to about 0.03 electron. In our tests an imbalance of under 0.2 electron followed the gradient poorly.", "The remaining notes are on the crystal's structure and ground state.", "The magnetic order is undecided, since the lowest states are too close to rank with confidence. The spins lie 7.4 Å or more apart and hardly couple, so they would be paramagnetic at all but the lowest temperatures.", "The gap depends on the order: in r²SCAN+U and on the same k-points, another state, with opposed spins and no net moment, has a gap that is 0.11 eV wider.", "The electrons with a U may settle in several states, and this is the lowest that a search found in this cell."]}, "run_times": {"this_property": ["r²SCAN+U single point with electric field gradients (18 atoms, 75 k-points, spin-polarised): 28 s on 16 vCPUs (Intel Xeon).", "r²SCAN+U single point (18 atoms, 75 k-points, spin-polarised): 36 s on 16 vCPUs (Intel Xeon).", "Together these used 17 vCPU-minutes."]}}